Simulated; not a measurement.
{"formula": "Sc10RuAg3", "space_group": "P6_3/mmc", "property": "core-level shift in X-ray photoemission", "of": {"line": "Ru 3d", "reference": "ruthenium, in space group 194"}, "method": {"name": "r²SCAN without spin–orbit coupling, with a core electron lifted to the Fermi level on one atom in a supercell of 28 atoms, and the valence electrons relaxed (ΔSCF). Our own script subtracts the reference crystal's result", "program": "VASP 6.6.1", "known_error": "In our tests on 43 lines of metals it missed the measured shifts by 0.3 eV on average, and Pd's and Pt's in intermetallics were about 0.6 too high."}, "notes": ["A positive shift is a higher binding energy than the reference's. The initial-state part is from the level's depth in the ground state, and the screening part is positive where the hole is screened less well than in the reference. Satellites, vibrations and surfaces are left out.", "The level's depth is from the crystal's own cell, and the screening part from two runs of the supercell with the same settings, with the hole and without. There the hole's atom is a species of its own, and the others may have softer PAW files.", "The reference was calculated at its measured structure."], "values": {"binding_energy_from_the_fermi_level_eV": 279.17, "binding_energy_shift_eV": -0.83, "initial_state_part_eV": -1.13, "screening_part_eV": 0.3, "counted_from": "the Fermi level", "reference_counted_from": "the Fermi level"}, "structure": {"cell": {"a": 8.764, "c": 9.069}, "sites": [["Sc", "2a", 0, 0, 0], ["Sc", "6h", 0.5409, 0.0818, 0.25], ["Sc", "12k", 0.2084, 0.4168, 0.0571], ["Ru", "2c", "1/3", "2/3", 0.25], ["Ag", "6h", 0.8848, 0.7696, 0.25]], "relaxed_in": "r²SCAN", "starting_structure": "a guess, made by putting other elements into another crystal's structure, and relaxing or resizing it with learned potentials"}, "ground_state": {"method": "r²SCAN", "program": "our DFT code", "energy_above_hull_meV_per_atom": 0, "magnetic_order": "none"}, "run_times": {"this_property": ["VASP, r²SCAN ground state with its core levels, 2 runs: 35 s (2 atoms, 9,216 k-points) and 33 min (28 atoms, 6×6×6 k-mesh) on 16 vCPUs (AMD EPYC).", "VASP, r²SCAN ΔSCF core-level binding energy from a ground state and a core-hole run, 2 runs (4×4×4 k-mesh): 6.3 min (28 atoms) and 7.2 min (36 atoms) on 16 vCPUs (AMD EPYC).", "Together these used 12 vCPU-hours.", "Its runs, timed or not, include those on its reference."]}}